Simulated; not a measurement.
{"formula": "PbGd2Si2S8", "space_group": "Cc", "property": "Mössbauer parameters", "of": {"nucleus": "155Gd"}, "method": {"name": "r²SCAN", "program": "dft", "known_error": "In our tests its isomer shifts missed 17 measured ones by 0.02 mm/s on average, of a range of 0.7."}, "notes": ["The parameters are for atoms at rest. Velocities are for the γ ray of 86.5 keV. The coupling is eQVzz, for the ground level's tabulated quadrupole moment Q of +1270 mb (Stone, IAEA, INDC(NDS)-0833, 2021). A site's number counts its element's sites in the structure's order.", "The isomer shift is against a source in SmPd₃, from the density at the nucleus by a straight line that is fitted to the measured shifts of 17 sites. Thirteen of those sites are in closely related silicides, and none is in an oxide. In our tests on three metals, Vzz was 0.4 to 1.6 times the measured one.", "Spin–orbit coupling is left out, which can move the gradients at and beside Pb and Gd. In our tests it moved some heavy elements' by next to nothing, and Bi's in Bi₂Se₃ by over half.", "The gradients are those of the magnetic state, whose order, uneven filling of the orbitals or slight distortion can give a site a gradient or an asymmetry that the structure's symmetry forbids.", "The remaining notes are on the crystal's structure and ground state.", "The gap in r²SCAN is typically 20 to 30% too narrow, by our tests.", "With spin–orbit coupling a gap in r²SCAN is usually too narrow, so it needn't be nearer the real one than the gap without.", "r²SCAN can choose the wrong magnetic order, or give one to a crystal that really has none."], "caution": "The crystal's structure or ground state is in some doubt; see the notes after the results.", "values": {"sites": {"Gd1": {"isomer_shift_mm_per_s": 0.61, "quadrupole_coupling_mm_per_s": -6.1, "Vzz_1e21_V_per_m2": -13.9, "asymmetry": 0.32, "Vzz_axis": "at 27° to its shortest bond (to S)"}, "Gd2": {"isomer_shift_mm_per_s": 0.62, "quadrupole_coupling_mm_per_s": -5.88, "Vzz_1e21_V_per_m2": -13.4, "asymmetry": 0.57, "Vzz_axis": "at 40° to its shortest bond (to S)"}}, "mean_isomer_shift_mm_per_s": 0.61}, "structure": {"cell": {"a": 15.252, "b": 9.06, "c": 10.039, "beta": 119.29}, "sites": [["Pb", "4a", 0, 0.0779, 0], ["Gd", "4a", 0.1671, 0.4393, 0.4828], ["Gd", "4a", 0.3221, 0.0988, 0.9913], ["Si", "4a", 0.0793, 0.2694, 0.7178], ["Si", "4a", 0.2546, 0.2355, 0.2619], ["S", "4a", 0.0993, 0.0597, 0.8224], ["S", "4a", 0.1091, 0.3249, 0.1767], ["S", "4a", 0.2275, 0.3508, 0.7926], ["S", "4a", 0.2583, 0.0147, 0.1969], ["S", "4a", 0.3242, 0.2402, 0.5039], ["S", "4a", 0.3264, 0.3646, 0.165], ["S", "4a", 0.498, 0.0907, 0.2854], ["S", "4a", 0.4998, 0.231, 0.9754]], "relaxed_in": "r²SCAN", "starting_structure": "a guess, made by putting other elements into another crystal's structure, and relaxing or resizing it with learned potentials"}, "ground_state": {"method": "r²SCAN", "program": "dft", "energy_above_hull_meV_per_atom": 0, "magnetic_order": "antiferromagnetic", "kind_of_order_is_decided_in_this_method": false}, "notes_on_the_results": {"notes": ["No hyperfine field is given, since in our tests at Eu and Gd its contact part was 3 to 8 times the whole measured field.", "The remaining notes are on the crystal's structure and ground state.", "The magnetic order is undecided, since the lowest states are too close to rank with confidence."]}, "run_times": {"this_property": ["r²SCAN single point with electric field gradients (26 atoms, 72 k-points, spin-polarised): 2.9 min on 16 vCPUs (Intel Xeon)."]}}